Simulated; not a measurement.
{"formula": "ZnInF6", "space_group": "R-3", "property": "relaxed structure and formation energy", "method": {"name": "r²SCAN", "program": "dft", "known_error": "On oxides and halides in our tests, it missed measured formation enthalpies by 0.07 eV per atom and volumes by 1% on average. Its competing phases and elements may have used any of our builds. Put on one zero, their energies agreed within 0.13 meV per atom in nine of ten, but about one magnetic run in fifty ended in another state."}, "notes": ["A learned potential took the relaxation's first steps, and DFT finished it. No distortion of lower symmetry was looked for, except any that an order of spins or orbitals brings, so the crystal may be unstable against one.", "The hull is built from a list of measured and predicted phases of these elements, in the same method. Most of those were relaxed by a learned potential and then loosely by DFT, which in a few left the potential's cell as it was.", "The states at the Fermi level are averaged over about 0.1 eV.", "The formation energy is relative to hcp Zn, tetragonal In and F₂ molecules.", "Our list of phases has no other structure of this formula, so none was compared.", "Without a U, r²SCAN can turn an insulating oxide or halide with moments into a metal.", "r²SCAN can give a metal moments that are too large, or that the real one lacks, and can choose the wrong order."], "values": {"formation_energy_eV_per_atom": -2.3, "energy_above_hull_meV_per_atom": 79, "cohesive_energy_eV_per_atom": 3.44, "band_gap_eV": 0.0, "states_at_fermi_level_per_eV_per_atom": 0.24, "unenhanced_sommerfeld_coefficient_mJ_per_K2_per_mol_of_atoms": 0.56, "density_g_per_cm3": 4.67, "volume_Å3_per_atom": 13.08, "magnetic_order": "ferromagnetic", "kind_of_order_is_decided_in_this_method": true, "net_moment_μB_per_formula_unit": 1.0, "dimensions_of_bonding": 3, "is_polar": false, "nearest_neighbours_Å": {"Zn–F": 1.93, "In–F": 2.08}, "neighbours": {"Zn": "6 F at 1.93 Å [ZnF₆ octahedron]", "In": "6 F at 2.08 Å [InF₆ octahedron]", "F": "1 Zn at 1.93 Å and 1 In at 2.08 Å (Zn–F–In 139°)"}, "shortest_distances_of_other_pairs_Å": {"Zn–In": 3.75}, "lowest_mixture_of_other_formulas": [{"formula": "InF3", "space_group": "R-3c", "share_of_atoms": 0.5, "formation_energy_eV_per_atom": -2.804, "structure_is_from": "the Materials Project"}, {"formula": "ZnF2", "space_group": "P4_2/mnm", "share_of_atoms": 0.375, "formation_energy_eV_per_atom": -2.591, "structure_is_from": "the Materials Project"}, {"formula": "F2", "space_group": "C2/c", "share_of_atoms": 0.125, "formation_energy_eV_per_atom": -0.048, "structure_is_from": "the Materials Project"}], "energy_above_that_mixture_meV_per_atom": 79}, "structure": {"cell": {"a": 5.093, "c": 13.971}, "sites": [["Zn", "3a", 0, 0, 0], ["In", "3b", 0, 0, 0.5], ["F", "18f", 0.0157, 0.3687, 0.7473]], "relaxed_in": "r²SCAN", "before_relaxation": {"source": "a calculated one from the Alexandria database", "space_group": "R-3", "cell": {"a": 5.226, "c": 14.216}, "sites": [["Zn", "3a", 0, 0, 0], ["In", "3b", 0, 0, 0.5], ["F", "18f", 0.0137, 0.3733, 0.7479]]}}, "notes_on_the_results": {"notes": ["Through its 6 F, Zn shares corners with 6 In. Through its 6 F, In shares corners with 6 Zn.", "A distortion to a lower symmetry strains the crystal by up to 2.8% and shifts atoms by up to 0.03 Å, which is averaged out in the structure that is given. Before that averaging, Zn has 6 F (4 at 1.89 and 2 at 2.01 Å).", "It has no gap, as the valence and conduction bands overlap, by at least 0.21 eV."]}, "run_times": {"relaxation_and_ground_state": ["The learned potential PET-MAD, first guess at the structure, which DFT may not use (8 atoms): 14 s on 4 vCPUs (AMD EPYC).", "r²SCAN single point, 8 runs: from 7 s (8 atoms, 98 k-points, spin-polarised) to 12 s (8 atoms, 5×5×5 k-mesh, spin-polarised, light settings) on 4 vCPUs (AMD EPYC), summing to 74 s.", "r²SCAN single point, 11 runs (spin-polarised): from 8 s (16 atoms, 108 k-points, light settings) to 77 s (32 atoms, 256 k-points) on 16 vCPUs (AMD EPYC), summing to 4.1 min.", "r²SCAN relaxation, 3 runs (spin-polarised): from 14 s (8 atoms, 432 k-points, 7 steps) to 47 s (16 atoms, 192 k-points, 11 steps) on 16 vCPUs (AMD EPYC), summing to 97 s.", "r²SCAN single point with band energies, 4 runs (8 atoms, 900 k-points, spin-polarised): from 21 s (bands at 15 k-points) to 35 s (bands at 531 k-points) on 16 vCPUs (AMD EPYC), summing to 1.8 min.", "Together these used 2.1 vCPU-hours."]}}